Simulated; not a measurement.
{"formula": "AgMgAsO4", "space_group": "I-4", "property": "elastic stiffness", "method": {"name": "r²SCAN, from the stresses under strains of about 1% with the atoms relaxed, at 0 K", "program": "dft", "known_error": "In our tests of r²SCAN on semiconductors and insulators without moments, the bulk modulus was typically 6% from the measured one (167 crystals), and the shear modulus 4%, mostly too high (57)."}, "notes": ["The constants are the independent ones, in Voigt's notation, with x along a and y in the plane of a and b.", "The first three moduli are a polycrystal's, as Hill's means of Reuss's and Voigt's bounds, and they give the sound speeds and the Debye temperature. The hydrostatic bulk modulus is a single crystal's, in the limit of zero pressure. The minimum conductivity is Cahill's estimate of what vibrations alone would carry in the same solid fully disordered, at high temperature, and isn't the crystal's.", "An elastically stable crystal can still have unstable vibrations.", "The remaining notes are on the crystal's structure and ground state.", "r²SCAN puts Cu's and Ag's filled d levels too high, so such a compound's gap is typically 0.8 to 1.5 eV too narrow, and can close."], "structure": {"cell": {"a": 5.25, "c": 7.857}, "sites": [["Ag", "2a", 0, 0, 0], ["Mg", "2b", 0, 0, 0.5], ["As", "2c", 0, 0.5, 0.25], ["O", "8g", 0.1494, 0.2806, 0.3713]], "relaxed_in": "r²SCAN", "starting_structure": "a calculated one from the Alexandria database"}, "values": {"bulk_modulus_GPa": 65.4, "shear_modulus_GPa": 15.3, "young_modulus_GPa": 42.6, "poisson_ratio": 0.39, "elastically_stable": true, "elastic_constants_GPa": {"C11": 89.3, "C12": 53.2, "C13": 58.6, "C33": 71.7, "C44": 17.1, "C66": 19.2, "C16": 1.8}, "density_g_per_cm3": 4.16, "hydrostatic_bulk_modulus_GPa": 65.0, "bulk_modulus_bounds_GPa": [65.0, 65.7], "shear_modulus_bounds_GPa": [14.6, 16.0], "universal_anisotropy_index": 0.5, "bulk_over_shear_modulus": 4.27, "young_moduli_along_x_y_z_GPa": [40.5, 40.5, 23.5], "linear_compressibilities_along_x_y_z_per_TPa": [3.91, 3.91, 7.55], "longitudinal_sound_speed_km_per_s": 4.54, "transverse_sound_speed_km_per_s": 1.92, "mean_sound_speed_km_per_s": 2.17, "debye_temperature_K": 259, "minimum_lattice_thermal_conductivity_W_per_m_K": 0.75}, "ground_state": {"method": "r²SCAN", "program": "dft", "energy_above_hull_meV_per_atom": 55, "magnetic_order": "none"}, "run_times": {"this_property": ["r²SCAN relaxation in a fixed cell for the elastic constants, 4 runs (7 atoms, 6×6×6 k-mesh, 5 steps): 14 to 21 s each on 16 vCPUs (AMD EPYC), summing to 70 s.", "r²SCAN relaxation in a fixed cell for the elastic constants (7 atoms, 6×6×6 k-mesh, 1 step): 11 s on 4 vCPUs (AMD EPYC).", "Together these used 19 vCPU-minutes."]}}